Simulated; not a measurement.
{"formula": "Ru2TiSn", "space_group": "Fm-3m", "property": "point defect", "of": {"defect": "B on Sn's site"}, "method": {"name": "HSE06 supercell at one k-point, with the atoms held where r²SCAN left them after a search in PBEsol, and corrected for its size", "program": "VASP 6.6.1, with our DFT code for the band gap and the permittivities, and pydefect 0.10.1 for the correction"}, "notes": ["This method can miss carriers that trap themselves on low-spin Co in its oxides, so it may miss one on Ru here, and a shallow level may in truth be deep.", "Only the nearest neighbours are listed, so longer bonds may be left out.", "A shallow level's depth isn't the hybrid's own, since the model takes its mass and permittivity from the study in r²SCAN.", "The remaining notes are on the crystal's structure and ground state.", "In an intermetallic compound, boride, carbide or silicide of a transition metal, the gap in r²SCAN can be too wide as well as too narrow."], "caution": "Some of these results are doubtful; see the notes after them.", "structure": {"cell": {"a": 6.252}, "sites": [["Ru", "8c", 0.25, 0.25, 0.25], ["Ti", "4a", 0, 0, 0], ["Sn", "4b", 0.5, 0.5, 0.5]], "relaxed_in": "r²SCAN", "starting_structure": "a calculated one from the Materials Cloud three-dimensional crystals database, as copied in the data set Massive Atomic Diversity"}, "values": {"host_band_gap_eV": 0.67, "stable_charges": [0, -1], "transition_levels": [{"charges": "0/-1", "above_valence_band_eV": 0.0, "below_conduction_band_eV": 0.67, "kind": "shallow acceptor"}]}, "ground_state": {"method": "r²SCAN", "program": "our DFT code", "energy_above_hull_meV_per_atom": 0, "magnetic_order": "none"}, "notes_on_the_results": {"notes": ["Charges from +1 to −1 were calculated, in a supercell of 52 atoms whose images lie 9.9 Å apart. There, at one mean-value k-point, away from Γ, VASP relaxed nine defect structures with PBEsol, and then, with r²SCAN, the best at each charge that the defect held. A relaxation stops, often at its first step in the second functional, once it is predicted to gain under 4 meV more in the first or 8 meV in the second, and that gain is counted. One that runs out of steps may have up to 50 meV left. The size correction (after Kumagai and Oba) uses a static permittivity of 58, from our DFT code's perturbation theory with r²SCAN. That functional gives this crystal a direct gap of only 0.23 eV, so the permittivity is a rough one, from a coarse k-mesh that avoids the points of high symmetry.", "VASP then ran HSE06 on two of the defect's structures and on the perfect cell, with the atoms held. Those are the states that were stable in r²SCAN or might become so, and the hybrid hasn't tested any other charge. The valence-band top is the perfect cell's highest level, moved by r²SCAN's step from its k-point to the true top, and the gap of 0.7 eV is HSE06's by our DFT code. These values leave out spin–orbit coupling, which hardly changes the ground state's gap.", "As the Fermi level rises through the gap, the defect's charge goes from 0 to −1. (0/−1) is shallow: no deeper state of its hole was found, and a hydrogen-like model with a calculated band mass of 0.27 free-electron masses binds it by under 0.01 eV. No positive state was found to be stable in the gap.", "Counting from the valence-band top, the study from r²SCAN's energies, in the same gap, has (0/−1) shallow, under 0.01 eV from the valence-band top by a hydrogen-like model.", "At a charge of −1, it has 4 Ru at 2.24 to 2.27 Å and 5 Ti at 2.52 to 3.15 Å, where Sn had 8 Ru at 2.71 Å and 6 Ti at 3.13 Å (of which 4 Ru are now 3.03 to 3.09 Å away and 1 Ti is now 3.69 Å away), and lies 0.6 Å off the site.", "In HSE06 some of the charge is in a band at a charge of 0, so that state is left out.", "These further numbers aren't settled. A state at a charge of 0 isn't counted, since some of the charge is in a band. If it is counted, then by HSE06's own states, at 0 and −1, (0/−1) lies 0.47 eV inside the valence band. The energy of so spread a hole depends on the cell. At its one k-point, the perfect crystal's highest filled level lies 0.70 eV below the valence-band top, and the hole gains up to 0.16 eV by exchange with itself."], "on_the_method": {"known_error": "Only two deep acceptors' levels were checked, which were 0.06 and 0.13 eV deeper than measured."}}, "run_times": {"this_property": ["Our DFT code, r²SCAN single point (4 atoms, 5×5×5 k-mesh): 4 s on 4 vCPUs (Intel Xeon Platinum 8259CL).", "Our DFT code, HSE06 single point (4 atoms, 6×6×6 k-mesh): 9 s on 16 vCPUs (AMD EPYC).", "Our DFT code, HSE06 single point with band energies (4 atoms, 6×6×6 k-mesh, bands at 2 k-points): 22 s on 16 vCPUs (AMD EPYC).", "Our DFT code, r²SCAN single point with band energies (4 atoms, 7×7×7 k-mesh, bands at 4 k-points): 4 s on 4 vCPUs (AMD EPYC).", "Our DFT code, r²SCAN DFPT permittivity and Born charges with their ground state (4 atoms, 5×5×5 k-mesh): 42 s on 4 vCPUs (AMD EPYC).", "Our DFT code, r²SCAN DFPT Γ-point phonons with their ground state (4 atoms, 5×5×5 k-mesh): 69 s on 4 vCPUs (AMD EPYC).", "pydefect, finite-size charge corrections, 8 runs: 2 to 3 s each on 4 vCPUs (AMD EPYC), summing to 19 s.", "Its runs, timed or not, include those on the perfect crystal, and the semilocal search for the defect's structures."]}}